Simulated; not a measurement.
{"formula": "La5Sb2", "space_group": "C2/c", "property": "orbital make-up of the electronic states", "method": {"name": "r²SCAN+rVV10, with Löwdin's projections of the states", "program": "our DFT code", "known_error": "In our tests on 61 crystals, our DFT code and VASP agreed within 0.05 eV on a centre and 1 point on a share nine times in ten, but another choice of orbitals often changes a share by 10 to 60% of itself, and typically moves a centre by 0.1 eV, or by 0.3 for an early metal's d and 0.7 for a metal's p."}, "notes": ["Our DFT code projects the states on free atoms' orbitals, made orthogonal by Löwdin's method, and our own script averages over energy, so counts and shares are approximate.", "A shell's centre is the mean energy of the middle 80% of its filled states, over all its element's atoms, and its marks are the means around their 10% and 90% points. Its count includes its share of the bonds, so a formally empty shell has one too.", "Energies are from the Fermi level, and states are counted down to −12 eV, or −17 for La 5d, Sb 5s and Sb 5p. A shell may have gaps between its marks, so its centre is a mean and needn't be a level. Weight in a distant band can pull a mark far out, and the centre too.", "Densities of states are of both spins, and are converged to about 5%, except beside narrow peaks and in dips. Those at the Fermi level are averaged over about 0.1 eV, so beside a steep edge they take in its tail.", "The rest of the states lies in shells that aren't named, such as most elements' outer s, or in no orbital, as between the atoms. Most metals' empty p shells aren't projected on, so their neighbours' counts and shares take in part of that weight.", "The d shell of La is wide enough to take in part of the neighbours' states, so its weight in the filled states and at the Fermi level can be too high.", "The f shell of La is empty in the free atom, so its count is mixed in from other states, and its weight in the filled states and at the Fermi level depends much on the projection.", "These states are calculated without spin–orbit coupling, which would split Sb 5p.", "The remaining notes are on the crystal's structure and ground state.", "r²SCAN+rVV10 can give a metal moments that are too large, or that the real one lacks, and can choose the wrong order."], "caution": "The crystal's structure or ground state is in some doubt; see the notes after the results.", "structure": {"cell": {"a": 17.149, "b": 6.521, "c": 8.681, "beta": 96.09}, "sites": [["La", "4e", 0, 0.158, 0.25], ["La", "8f", 0.0898, 0.3605, 0.9324], ["La", "8f", 0.2323, 0.0721, 0.3275], ["Sb", "8f", 0.1039, 0.1666, 0.5828]], "relaxed_in": "r²SCAN+rVV10", "starting_structure": "a calculated one from the Alexandria database"}, "values": {"filled_shells": {"La 5d": {"electrons_per_atom": 2.2, "centre_eV": -1.37, "lower_mark_eV": -4.5, "upper_mark_eV": -0.2}, "La 4f": {"electrons_per_atom": 0.1, "centre_eV": -1.26, "lower_mark_eV": -3.5, "upper_mark_eV": -0.2}, "Sb 5s": {"electrons_per_atom": 1.4, "centre_eV": -9.35, "lower_mark_eV": -9.6, "upper_mark_eV": -8.9}, "Sb 5p": {"electrons_per_atom": 3.5, "centre_eV": -2.71, "lower_mark_eV": -3.5, "upper_mark_eV": -1.8}}, "states_at_the_fermi_level_per_eV_per_atom": 0.72, "mean_states_per_eV_per_atom_in_ranges_from_the_fermi_level": {"−1.5 to 0 eV": 0.85, "−0.3 to 0 eV": 0.95, "0 to 0.3 eV": 0.92, "0 to 1.5 eV": 1.4}, "shares_at_the_fermi_level_percent": {"La 5d": 79, "La 4f": 7, "Sb 5p": 4, "the rest": 10}, "states_at_the_fermi_level_per_eV_per_atom_of_its_element": {"La 5d": 0.81, "La 4f": 0.07, "Sb 5s": 0.011, "Sb 5p": 0.089}}, "ground_state": {"method": "r²SCAN+rVV10", "program": "our DFT code", "energy_above_hull_meV_per_atom": 88, "magnetic_order": "antiferromagnetic", "kind_of_order_is_decided_in_this_method": false}, "notes_on_the_results": {"notes": ["Within 1.5 eV of the Fermi level the density of states, per eV and atom and averaged over about 0.1 eV, is highest (2.94) at the upper end of that range. Within 1.5 eV of the Fermi level it is lowest (0.12) at the lower end of that range.", "The remaining notes are on the crystal's structure and ground state.", "The magnetic order is undecided, since the lowest states are too close to rank with confidence."]}, "run_times": {"this_property": ["Our DFT code, r²SCAN+rVV10 single point with density of states (28 atoms, 72 k-points, 320-point k-mesh for the density of states, spin-polarised): 15 min on 16 vCPUs (Intel Xeon)."]}}